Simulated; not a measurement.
{"formula": "CsBiCl14", "space_group": "P1", "property": "band gap under pressure", "method": {"name": "r²SCAN+rVV10, from cells of slightly less and more volume with the shape and atoms relaxed, at 0 K", "program": "dft", "known_error": "In our tests of r²SCAN on nine mostly stiff crystals without moments, the gap's dE/d ln V was on average 1.0 eV from the measured one and its dE/dP 7 meV per GPa, though a soft crystal's error per GPa can be many times that."}, "notes": ["Its molecules, chains or layers are only weakly bound to one another, so the modulus, and any slope per GPa, is rough.", "The slopes leave out spin–orbit coupling, which can change them.", "The remaining notes are on the crystal's structure and ground state.", "DFT overbinds the Cl₃⁻ ion. In our test of the free ion, Cl⁻ and Cl₂ bind by 1.07 eV in CCSD(T), but by 1.50 in r²SCAN and 1.29 in HSE06. So a crystal that holds it can seem more stable than it is, by about that difference for each ion. In our tests on three salts of Br₃⁻ and I₃⁻, which are measured from the solid halogens, r²SCAN and HSE06 differed by under 0.1 eV, against 0.6 to 0.7 for those of F₃⁻.", "The gap of a halide in r²SCAN+rVV10 is typically 25 to 35% too narrow, by our tests."], "caution": "Some of these results are doubtful; see the notes after them.", "structure": {"cell": {"a": 7.248, "b": 8.38, "c": 9.547, "alpha": 108.14, "beta": 100.82, "gamma": 94.61}, "sites": [["Cs", "1a", 0, 0, 0], ["Bi", "1a", 0.4826, 0.3826, 0.8217], ["Cl", "1a", -0.0491, 0.4447, 0.1742], ["Cl", "1a", 0.0682, 0.3465, 0.3385], ["Cl", "1a", 0.1108, 0.3041, 0.6756], ["Cl", "1a", 0.1888, 0.7797, 0.2931], ["Cl", "1a", 0.3297, 0.0178, 0.3555], ["Cl", "1a", 0.351, 0.7184, 0.9745], ["Cl", "1a", 0.4039, 0.3448, 0.0516], ["Cl", "1a", 0.4602, 0.8847, 0.875], ["Cl", "1a", 0.4904, 0.3966, 0.4687], ["Cl", "1a", 0.6033, 0.0907, 0.7545], ["Cl", "1a", 0.7561, 0.3577, 0.5635], ["Cl", "1a", 0.8135, 0.5803, -0.0338], ["Cl", "1a", 0.9552, 0.7183, 0.615], ["Cl", "1a", 1.0317, -0.033, 0.6339]], "relaxed_in": "r²SCAN+rVV10", "starting_structure": "a calculated one from the Alexandria database"}, "values": {"gap_slope_with_pressure_meV_per_GPa": -72.1, "gap_slope_with_log_volume_eV": 0.57, "least_direct_gap_slope_with_log_volume_eV": 0.32, "hydrostatic_bulk_modulus_GPa": 7.9}, "ground_state": {"method": "r²SCAN+rVV10", "program": "dft", "energy_above_hull_meV_per_atom": 69, "band_gap_eV": 2.57, "band_gap_with_spin_orbit_eV": 2.51, "magnetic_order": "none"}, "notes_on_the_results": {"notes": ["With 2% less and more volume (steps of 0.02 in ln V), and the shape and atoms relaxed, the pressure changes by +0.17 and −0.15 GPa, which is a bulk modulus of 7.9 GPa. Each 1% of volume changes a by 0.33%, b by 0.22% and c by 0.39%, and the angles too.", "The r²SCAN+rVV10 gap changes by −12 meV when squeezed and by +11 meV when stretched, so dE/d ln V is 0.57 eV and dE/dP is −72.1 meV per GPa.", "The least direct gap changes by −6 meV when squeezed and by +7 meV when stretched, so its dE/d ln V is 0.32 eV and its dE/dP is −40.7 meV per GPa.", "A slope of under 1 eV in the volume is within the method's error, so even its sign is unsure.", "The remaining notes are on the crystal's structure and ground state.", "The crystal's relaxation moved far from the starting structure."]}, "run_times": {"this_property": ["r²SCAN+rVV10 relaxation in a fixed cell, 11 runs (16 atoms, 96 k-points): from 14 s (1 step) to 3.8 min (6 steps) on 16 vCPUs, summing to 13 min.", "r²SCAN+rVV10 single point with band energies, 3 runs (16 atoms, 24 k-points): from 28 s (bands at 80 k-points) to 69 s (bands at 62 k-points) on 16 vCPUs (Intel Xeon), summing to 2.1 min.", "Together these used 4.1 vCPU-hours."]}}